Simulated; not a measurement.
{"formula": "Al4SiO8", "space_group": "C2/m", "property": "point defect", "of": {"defect": "Al on Si's site"}, "method": {"name": "DD-RSH-CAM supercell at one k-point, with the atoms held where r²SCAN left them after a search in PBEsol, and corrected for its size", "program": "VASP 6.6.1, with our DFT code for the band gap and the permittivities, and pydefect 0.10.1 for the correction"}, "notes": ["Charges from +1 to −1 were calculated, in a supercell of 104 atoms whose images lie 10.7 Å apart. There, at one mean-value k-point, away from Γ, VASP relaxed ten defect structures with PBEsol, and then, with r²SCAN, the best at each charge that the defect held. A relaxation stops, often at its first step in the second functional, once it is predicted to gain under 4 meV more in the first or 8 meV in the second, and that gain is counted. One that runs out of steps may have up to 50 meV left. The size correction (after Kumagai and Oba) uses a static permittivity of 7.1 to 10.0 by axis.", "VASP then ran DD-RSH-CAM on four of the defect's structures and on the perfect cell, with the atoms held. Those are the states that were stable in r²SCAN or might become so, and the hybrid hasn't tested any other charge. The valence-band top is the perfect cell's highest level, moved by r²SCAN's step from its k-point to the true top, and the gap of 8.9 eV is DD-RSH-CAM's by our DFT code. DD-RSH-CAM's share of exact exchange falls from 100% at short range to 34% at long range, which is the inverse of the crystal's electronic permittivity, and is half way between at 0.3 Å.", "This Al has no valence electron left to give once the defect's charge is −1, so at +1 the further holes are on the host's atoms. Only the nearest neighbours are listed, so longer bonds may be left out.", "The remaining notes are on the crystal's structure and ground state.", "The gap in r²SCAN is typically 20 to 30% too narrow, by our tests."], "caution": "Some of these results are doubtful; see the notes after them.", "structure": {"cell": {"a": 11.779, "b": 2.854, "c": 9.036, "beta": 125.56}, "sites": [["Al", "4i", 0.2415, 0, 0.6399], ["Al", "4i", 0.4611, 0, 0.2804], ["Si", "2a", 0, 0, 0], ["O", "4i", 0.1116, 0, 0.6974], ["O", "4i", 0.1577, 0, 0.2116], ["O", "4i", 0.3558, 0, 0.5391], ["O", "4i", 0.4427, 0, 0.0728]], "relaxed_in": "r²SCAN", "starting_structure": "a calculated one from the Open Quantum Materials Database"}, "values": {"host_band_gap_eV": 8.89, "stable_charges": [1, 0, -1], "further_charges_may_be_stable": true, "transition_levels": [{"charges": "+1/0", "above_valence_band_eV": 1.33, "below_conduction_band_eV": 7.57}, {"charges": "0/-1", "above_valence_band_eV": 2.41, "below_conduction_band_eV": 6.48}]}, "ground_state": {"method": "r²SCAN", "program": "our DFT code", "energy_above_hull_meV_per_atom": 61, "magnetic_order": "none"}, "notes_on_the_results": {"notes": ["As the Fermi level rises through the gap, the defect's charge goes from +1 to 0, then −1. (+1/0) lies 1.33 eV above the valence-band top and 7.57 eV below the conduction-band bottom. (0/−1) lies 2.41 eV above the valence-band top and 6.48 eV below the conduction-band bottom.", "Counting from the valence-band top, the study from r²SCAN's energies, in HSE06's gap of 6.6 eV, has (0/−1) at 1.59 eV. That puts (0/−1) 5.04 eV below HSE06's conduction-band bottom. That study's energy at a charge of 0 isn't plain r²SCAN's, whose self-interaction tends to spread a carrier. The trapped hole's energy is taken from its orbital, as calculated in the same structure without that carrier.", "At a charge of −1, it has 6 O at 1.79 to 1.97 Å, where Si had 6 O at 1.72 to 1.86 Å. At a charge of 0, with one unpaired electron and 81% of the atoms' spin on one O, it has 6 O at 1.75 to 1.94 Å, where Si had 6 O at 1.72 to 1.86 Å. At a charge of +1, it has 6 O at 1.71 to 2.03 Å, where Si had 6 O at 1.72 to 1.86 Å, and two O have formed a bond of 1.54 Å.", "At a charge of +1, DD-RSH-CAM leaves a force of 1.4 eV/Å, net of any in the perfect cell, on an atom, so that state might gain up to some tenths of an eV by relaxing. With self-interaction taken out, the study in r²SCAN traps a hole 1.59 eV from the valence-band top, at a charge of 0. Methods can differ by half an eV or more on such a carrier, even on one structure.", "No starting structure put a second hole into the first one's distortion, so a state with two may lie lower than any here, which would deepen its level or add one.", "In the study in r²SCAN, the last hole at a charge of +1 is bound hardly more deeply, if at all, than one that traps itself in the perfect crystal, which gains 0.79 eV with its self-interaction avoided. So it may belong or pass to the host, and that charge may not be stable. In our tests on nine oxides of Zn, Cd or main-group metals, DD-RSH-CAM's gap was always wider than the measured one, by 0.7 eV on average. So this gap may be too wide, and levels may lie nearer one edge or both than is given."], "on_the_method": {"known_error": "This sort of defect wasn't checked systematically, but donors' levels deeper than 0.1 eV were 0.4 eV from measured ones on average, and anion vacancies' 0.2 eV."}}, "run_times": {"this_property": ["Our DFT code, r²SCAN DFPT permittivity and Born charges with their ground state (13 atoms, 80 k-points, further k-points of its own for the field's response): 5 s on 16 vCPUs (AMD EPYC).", "Our DFT code, RPA@r²SCAN dielectric matrix at one q-point with its ground state (13 atoms, 5 k-points, 1,109 empty bands, 150 eV screening cutoff): 6 s on 16 vCPUs (AMD EPYC).", "Our DFT code, DD-RSH-CAM single point (13 atoms, 48 k-points): 2.6 min on 16 vCPUs (AMD EPYC).", "Our DFT code, DD-RSH-CAM's screened stand-in single point with band energies (13 atoms, 48 k-points, bands at 1 k-point): 2.4 min on 16 vCPUs (AMD EPYC).", "Our DFT code, r²SCAN single point (13 atoms, 80 k-points): 5 s on 4 vCPUs (Intel Xeon 6975P-C).", "Our DFT code, HSE06 single point with band energies (13 atoms, 48 k-points, bands at 1 k-point): 3.9 min on 16 vCPUs (AMD EPYC).", "Our DFT code, r²SCAN single point with band energies (13 atoms, 144 k-points, bands at 4 k-points): 7 s on 4 vCPUs (AMD EPYC).", "Our DFT code, r²SCAN DFPT Γ-point phonons, permittivity and Born charges with their ground state (13 atoms, 80 k-points, further k-points of its own for the field's response): 16 s on 16 vCPUs (AMD EPYC).", "pydefect, finite-size charge corrections, 19 runs: 2 to 3 s each on 4 vCPUs, summing to 46 s.", "Its runs, timed or not, include those on the perfect crystal, and the semilocal search for the defect's structures."]}}